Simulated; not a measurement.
{"formula": "EuB6", "space_group": "Pm-3m", "property": "the elastic constants, and the bulk, shear and Young's moduli", "method": {"name": "small strains, starting from the crystal as relaxed in r²SCAN+rVV10", "program": "our DFT code", "run_in": "r²SCAN+rVV10", "as_run": ["Our DFT code strained the relaxed crystal, in r²SCAN+rVV10."], "in_general": "The cell is strained slightly along each independent direction, its atoms are relaxed, and the elastic constants are read from the stresses, in the ground state's own method and magnetic order. The moduli are Hill's means for a dense polycrystal at 0 K. They say how a perfect crystal gives at first, and nothing of when it yields or breaks. Our DFT code, VASP or ABINIT gives the forces and stresses, and our own scripts fit the constants to them. Outside our DFT code they also relax the atoms, and they correct VASP's stress for its cutoff."}, "notes": ["Our DFT code strained the relaxed crystal, in r²SCAN+rVV10."], "values": {"bulk_modulus_in_GPa": 160, "shear_modulus_in_GPa": 117, "Young's_modulus_in_GPa": 282}, "structure": {"cell": {"a": 4.145}, "sites": [["Eu", "1a", 0, 0, 0], ["B", "6f", 0.2013, 0.5, 0.5]], "relaxed_in": "r²SCAN+rVV10", "starting_structure": "a measured one from the Crystallography Open Database"}, "notes_on_the_results": {"notes": ["Elastic constants in GPa (atoms relaxed under strains of about 2%): C₁₁ = 460, C₁₂ = 10.1, C₄₄ = 73.2.", "A polycrystal, by Hill's mean: bulk modulus 160 GPa, shear modulus 117 GPa, Young's modulus 282 GPa, Poisson's ratio 0.21."]}, "run_times": {"this_calculation": ["Our DFT code, r²SCAN+rVV10 relaxation in a fixed cell for the elastic constants, 3 runs (7 atoms, 16×16×16 k-mesh, spin-polarised): from 19 s (3 steps) to 1.9 min (5 steps) on 16 vCPUs (AMD EPYC), summing to 3.3 min."]}}